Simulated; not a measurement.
{"formula": "Mn3PdO8", "space_group": "R-3m", "property": "Bader charges", "method": {"name": "r²SCAN+U+rVV10 (U = 1.7 eV on Mn), with Bader's analysis of the density", "program": "our DFT code", "known_error": "In our tests on over 100 crystals, our DFT code's and VASP's mean charges of an element differed by 0.01 e in the median, and by about 0.3 e at most, in perchlorates, where our DFT code's match a calculation with all the electrons."}, "notes": ["Sites are numbered by element in the order of the structure's list, and are given only where an element's atoms differ by 0.05 e or more.", "A Bader charge is not an oxidation state: in a salt it's usually smaller, and in an alloy it also counts how the atoms share the space.", "Our own script averages the atoms' charges, and gives any maximum of the density on a bond between two like atoms of a non-metal or metalloid to those atoms.", "The remaining notes are on the crystal's structure and ground state.", "In our tests on oxides, the gap in r²SCAN with a U missed measured ones by 0.5 eV on average, and was about as often too wide as too narrow.", "r²SCAN+U+rVV10 can choose the wrong magnetic order, or give one to a crystal that really has none."], "caution": "The crystal's structure or ground state is in some doubt; see the notes after the results.", "structure": {"cell": {"a": 5.818, "c": 13.163}, "sites": [["Mn", "9d", 0.5, 0, 0.5], ["Pd", "3b", 0, 0, 0.5], ["O", "6c", 0, 0, 0.2384], ["O", "18h", 0.1604, 0.8396, 0.0937]], "relaxed_in": "r²SCAN+U+rVV10 (U = 1.7 eV on Mn)", "starting_structure": "a calculated one, made by putting other elements into a structure from the Materials Project or the Crystallography Open Database and relaxing it with the learned potential PET-OMat"}, "values": {"mean_charges_e": {"Mn": 1.99, "Pd": 1.5, "O": -0.93}, "charges_of_unlike_sites_e": {"O1": -1.0, "O2": -0.91}, "mean_basin_volumes_Å3": {"Mn": 6.9, "Pd": 10.9, "O": 12.1}}, "ground_state": {"method": "r²SCAN+U+rVV10", "program": "our DFT code", "energy_above_hull_meV_per_atom": 81, "magnetic_order": "ferromagnetic", "kind_of_order_is_decided_in_this_method": false}, "notes_on_the_results": {"notes": ["The remaining notes are on the crystal's structure and ground state.", "The magnetic order is undecided, since the lowest states are too close to rank with confidence.", "The gap depends on the order: in r²SCAN+U+rVV10 and on the same k-points, another state, with opposed spins and no net moment, has a gap that is 0.13 eV wider."]}, "run_times": {"this_property": ["Our DFT code, r²SCAN+U+rVV10 single point with Bader charges (12 atoms, 400 k-points, spin-polarised): 18 s on 16 vCPUs (AMD EPYC)."]}}